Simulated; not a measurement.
{"material": "A free film of polar orthorhombic (Pca2₁) Hf0.5Zr0.5O2 with (011) faces, 8 layers of cations thick, at +3% biaxial strain, with 1 × (OH⁻ added on the polarisation's positive face and H⁺ added on its negative one) in the cell", "series": ["A free film of polar orthorhombic (Pca2₁) Hf0.5Zr0.5O2 with (011) faces, 8 layers of cations thick, with 1 × (OH⁻ added on the polarisation's positive face and H⁺ added on its negative one) in the cell. What changes is the strain.", "A free film of polar orthorhombic (Pca2₁) Hf0.5Zr0.5O2 with (011) faces, 8 layers of cations thick, at +3% biaxial strain. What changes is what cancels the polarisation's bound charge.", "A free film of a compound in the phase polar orthorhombic (Pca2₁) with (011) faces, 8 layers of cations thick, at +3% biaxial strain, with 1 × (OH⁻ added on the polarisation's positive face and H⁺ added on its negative one) in the cell. What changes is the compound."], "method": "Plane-wave PAW DFT in VASP 6.6.1, with static nuclei and a 600 eV cutoff, on a neutral periodic film of Zr8Hf8O33H2 with 14 Å of vacuum and a dipole correction. It was cut from the crystal's r²SCAN+rVV10 structure (indexed on a cell of 5.248, 5.039 and 5.061 Å at 90.0°, 90.2° and 90.0°), with a face of 5.406 × 7.356 Å at 89.9°. Hf and Zr fill alternate planes, which cross the film. Energies are on a 2×1 k-mesh that is shifted off Γ. Levels are on a 2×2 one with Γ, which can miss a band's edge, and so are HSE06's energies, as differences from r²SCAN+rVV10's. One-shot HSE06 is HSE06's energy and levels on r²SCAN+rVV10's orbitals, without self-consistency. There is no vibrational energy, substrate or electrode. The learned potential PET-MAD, with an electrostatic term of ours, relaxed 1072 arrangements of a face on 2 cuts of the crystal, with the inside held, and then 61 whole films. It also relaxed 12 starts made from the forms that like films take at another thickness or strain, in a smaller cell or in a like compound, or from its own with Hf and Zr exchanged. With steps from PET-MAD, r²SCAN+rVV10 relaxed 5 structures, and this is the lowest that keeps the phase. The others ended +0.02, +0.12, +0.13 and +0.17 eV from it. No larger cell was searched, and no other phase unless this film or a like one fell into it. Every atom was free, with no symmetry. The other functionals' values are single points on that structure and on its crystal's. By our own marks, a film keeps its phase if at most a twentieth of its middle layers' bonds break, as few are new, and as vectors they lie within 0.35 Å of the crystal's on average. A bond that moves by over 1.2 Å counts as broken.", "known_errors": ["We have no measured energy for this sort of ending.", "The crystals' ionisation energies in HSE06, one-shot or self-consistent, against 9 from photoemission on oxides and GaN: 7% off on average (our mark is 10%), and 3 are too large in size; the changes between them are 71% off (mark 50%), and 24 of 27 go the right way. This missed our marks.", "A search with twice the effort, from another seed, found a lower form, by over 0.02 J/m², in 3 of 34 films with an ending or moved ions that keep their phase. The largest gain was 0.09 J/m², or 8% of their mean surface energy.", "The records give the forms so found, but a film with no such start may have missed as much.", "With hydrogen on the faces, the levels depend on which of several nearly tied arrangements is lowest. In 33 of our first 94 watered films with several forms, those within 0.1 eV of each other differed by over 0.5 eV in the vacuum's step, and by up to 1.9 eV, or 30% of an ionisation energy.", "In PBEsol, Quantum ESPRESSO's energies for each area differ from VASP's by 1.1% on average, in 82 of our bare films.", "On average over the 306 of our bare Hf0.5Zr0.5O2 films that had both, one-shot HSE06 differs from self-consistent HSE06 by 0.2% in the energy for each area, +0.05 eV (+0.6%) in the ionisation energy and +0.13 eV (+2.4%) in the gap."], "doubts": ["Some of these results are doubtful; see the notes after them."], "thickness_at_the_crystal's_density_nm": 1.4, "r²SCAN+rVV10_phase": "Of the 81 bonds that its middle has as cut, it has broken 0, and it has made 1 new. As vectors they lie 0.13 Å from the crystal's. The coordination there is 6.5. So it keeps its phase.", "energies": {"about": "The film's energy over that of its crystal under the same strain and the gases, for the area of its two faces, so it's their mean. The cell takes up 1 H2O, as free molecules at 0 K.", "surface_energy_J_per_m2": {"r²SCAN+rVV10": 1.407, "r²SCAN": 1.2, "PBEsol": 1.113, "LDA": 1.261, "one-shot HSE06": 1.116, "spread_as_percent_of_the_main_value": 21}, "the_compound's_usual_phase": "monoclinic (P2₁/c)", "the_film's_energy_over_that_phase's_crystal_and_the_gases_meV_per_cation": {"r²SCAN+rVV10": 540.5, "r²SCAN": 479.1, "PBEsol": 467.6, "LDA": 538.8, "one-shot HSE06": 473.9}, "its_own_crystal's_part_of_that_meV_per_cation": {"r²SCAN+rVV10": 103.9, "r²SCAN": 106.9, "PBEsol": 122.3, "LDA": 147.6, "one-shot HSE06": 127.7}, "energy_of_the_change_from_the_bare_film_eV": {"for": "each pair of charges", "r²SCAN+rVV10": -1.341, "r²SCAN": -1.044, "PBEsol": -0.836, "LDA": -1.223, "one-shot HSE06": -0.697, "methods_agree_on_the_sign": "yes"}}, "r²SCAN+rVV10_stress": {"about": "The film's stress beyond its crystal's, as the mean of its two faces. It's positive where a face would shrink, and x is along the cell's first axis.", "surface_stress_N_per_m": {"xx": -0.11, "yy": 3.2, "xy": -0.16}, "the_crystal's_own_GPa": {"xx": 10.19, "yy": 9.14, "xy": 0.06}}, "r²SCAN+rVV10_polarisation": {"the_crystal's_bound_charge_by_formal_charges": "0.75 e on each face of the cell (30 μC/cm²), positive on the bottom", "opposite_charge_of_the_moved_ions_e": 1, "cations'_mean_shift_against_the_anions_along_x_y_and_the_normal_A": {"in_the_crystal": [0.017, 0.194, -0.163], "in_the_film's_middle": [0.013, 0.195, -0.197]}, "about_that_shift": "The film's is the crystal's, plus the mean change in each middle cation's offset from the centre of the 8 anions that are its nearest in the unstrained crystal.", "that_shift_in_the_middle_along_the_crystal's_as_percent_of_it": 109}, "levels_eV": {"the_top's_vacuum_over_the_bottom's": {"r²SCAN+rVV10": -1.76, "r²SCAN": -1.78, "PBEsol": -1.59, "LDA": -1.56}, "about_the_edges": "Against the vacuum beside each face. The film's own edges are its last filled and first empty levels, wherever in the film they lie. The crystal's edges are those of the bulk, placed by the mean potential at the middle layers' cations, so they leave out surface states and confinement.", "the_film's_own_edges": {"r²SCAN+rVV10": {"top": {"ionisation_energy": 5.34, "electron_affinity": 1.74}, "bottom": {"ionisation_energy": 7.11, "electron_affinity": 3.5}, "gap": 3.61}, "one-shot HSE06": {"top": {"ionisation_energy": 6.09, "electron_affinity": 1.32}, "bottom": {"ionisation_energy": 7.86, "electron_affinity": 3.09}, "gap": 4.77}}, "the_crystal's_edges": {"r²SCAN+rVV10": {"top": {"ionisation_energy": 5.76, "electron_affinity": 1.22}, "bottom": {"ionisation_energy": 7.53, "electron_affinity": 2.99}, "gap": 4.54}, "one-shot HSE06": {"top": {"ionisation_energy": 6.51, "electron_affinity": 0.72}, "bottom": {"ionisation_energy": 8.28, "electron_affinity": 2.49}, "gap": 5.79}}}, "r²SCAN+rVV10_structure": {"about": "Coordinations are Hoppe's effective ones, with their weighted bond lengths. An anion's charge is Bader's, with its hydrogens'. A face's anions are those down to 1.2 Å under its outer layer of cations.", "space_group_within_0.05_A": "P1", "its_cut_leaves_two_like_faces": false, "the_crystal": {"coordination": 6.5, "bond_A": 2.148, "bader_charge_e": 2.67, "anions": ["4 O on 3 cations at 2.12 Å, -1.33 e", "4 O on 4 cations at 2.22 Å, -1.35 e"]}, "layers_of_cations_from_the_top": {"coordination": [5.1, 6.5, 6.3, 6.4, 6.4, 6.7, 6.4, 5.5], "bond_A": [2.094, 2.159, 2.142, 2.145, 2.148, 2.158, 2.157, 2.093], "bader_charge_e": [2.61, 2.68, 2.66, 2.67, 2.67, 2.66, 2.65, 2.62]}, "spacings_between_them_A": [1.508, 1.882, 1.659, 1.833, 1.66, 1.965, 1.32], "their_changes_from_the_crystal's_percent": [-13.0, 6.9, -4.3, 4.1, -4.2, 11.6, -23.8], "each_face's_anions_and_any_foreign_ones_inside": {"top": ["1 O on 2 cations at 2.08 Å, -1.32 e", "3 O on 3 cations at 2.14 Å, -1.32 e", "1 OH on 2 cations at 2.23 Å, -0.72 e"], "bottom": ["1 O on 2 cations at 2.00 Å, -1.25 e", "3 O on 3 cations at 2.13 Å, -1.30 e", "1 OH on 1 cation at 1.93 Å, -0.63 e"]}, "cell_A": [[5.406, 0.0, 0.0], [0.019, 7.356, 0.0], [0.0, 0.0, 29.5]], "fractional_positions": {"H": "0.9599 0.8801 0.7620; 0.0772 0.8606 0.2380", "O": "0.3704 0.9582 0.7522; 0.2483 0.4848 0.7396; 0.8390 0.8589 0.7386; 0.7052 0.4486 0.7304; 0.0995 0.2027 0.6946; 0.1919 0.7318 0.6796; 0.6131 0.1343 0.6783; 0.6917 0.7103 0.6699; 0.3318 0.4506 0.6352; 0.8299 0.3908 0.6236; 0.2535 0.9893 0.6210; 0.7567 0.9599 0.6103; 0.1046 0.7083 0.5759; 0.2033 0.2393 0.5613; 0.6148 0.6389 0.5612; 0.7062 0.2117 0.5526; 0.3512 0.9509 0.5194; 0.8429 0.8945 0.5016; 0.2768 0.4925 0.5006; 0.7684 0.4672 0.4947; 0.1121 0.2062 0.4610; 0.2211 0.7502 0.4421; 0.6097 0.1338 0.4413; 0.7228 0.7105 0.4326; 0.8358 0.3791 0.3936; 0.3080 0.4607 0.3914; 0.2533 0.0095 0.3805; 0.7494 0.9654 0.3704; 0.1532 0.7263 0.3329; 0.6704 0.6111 0.3314; 0.2445 0.2501 0.3197; 0.7669 0.2341 0.3167; 0.0078 0.9508 0.2575", "Zr": "0.4224 0.2203 0.7301; 0.9454 0.9586 0.6712; 0.4332 0.7243 0.6152; 0.9504 0.4640 0.5581; 0.4513 0.2258 0.4974; 0.9528 0.9748 0.4339; 0.4619 0.7375 0.3752; 0.9941 0.4667 0.3351", "Hf": "0.4834 0.7029 0.7274; 0.9854 0.4792 0.6841; 0.5048 0.2182 0.6126; 0.0164 0.9857 0.5572; 0.5221 0.7202 0.4936; 0.0285 0.4963 0.4446; 0.5212 0.2247 0.3701; 0.0221 0.0207 0.3207"}}, "notes_on_the_results": {"doubts": ["The bare film leaves this phase, so the energy of the change from it includes that, and is only rough. "]}, "run_times": ["a crystal's r²SCAN+rVV10 relaxation in VASP, with steps from PET-MAD, 6 runs (12 to 24 atoms): 246 to 776 s each on 16 vCPUs (AMD EPYC, Intel Xeon).", "a search of the faces with the learned potential PET-MAD, 6 runs (48 to 51 atoms): 278 to 1,044 s each on 16 vCPUs (AMD EPYC, Intel Xeon).", "a film's r²SCAN+rVV10 relaxation in VASP, with steps from PET-MAD, 15 runs (48 to 51 atoms): 424 to 2,232 s each on 16 vCPUs (AMD EPYC, Intel Xeon).", "relaxations with the learned potential PET-MAD, 6 runs (48 to 51 atoms): 28 to 134 s each on 8 vCPUs (AMD EPYC, Intel Xeon).", "a film's single points in VASP, in r²SCAN+rVV10, r²SCAN, PBEsol and the LDA, with Bader's charges by critic2, 2 runs (48 to 51 atoms): 621 to 1,067 s each on 16 vCPUs (AMD EPYC, Intel Xeon).", "a film's one-shot HSE06 single point in VASP, after one in r²SCAN+rVV10, 2 runs (48 to 51 atoms): 796 to 1,042 s each on 16 vCPUs (AMD EPYC).", "a crystal's single points in VASP, in r²SCAN+rVV10, r²SCAN, PBEsol and the LDA, with Bader's charges by critic2, 2 runs (12 atoms): 135 to 170 s each on 8 vCPUs (AMD EPYC).", "a crystal's one-shot HSE06 single point in VASP, after one in r²SCAN+rVV10, 4 runs (12 atoms): 174 to 231 s each on 8 vCPUs (AMD EPYC).", "a crystal's single points in VASP, in r²SCAN+rVV10, r²SCAN, PBEsol and the LDA, with Bader's charges by critic2, 2 runs (12 atoms): 169 to 322 s each on 16 vCPUs (AMD EPYC).", "a film's HSE06 single point in VASP, after one in r²SCAN+rVV10 (48 atoms): 3,688 s on 32 vCPUs (AMD EPYC).", "a crystal's HSE06 single point in VASP, after one in r²SCAN+rVV10 (12 atoms): 778 s on 32 vCPUs (Intel Xeon).", "a molecule's r²SCAN+rVV10 relaxation in VASP, and its single points in the other functionals (3 atoms): 457 s on 16 vCPUs (AMD EPYC)."]}